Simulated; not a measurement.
{"formula": "Mg2AgAu9", "space_group": "P4/mmm", "property": "plasma frequency and Fermi velocity", "method": {"name": "r²SCAN", "program": "The DFT code and BoltzTraP2 26.3.1", "known_error": "In our tests on 28 metals, its plasma frequencies missed the measured ones by 13% in the median and were mostly too high, most of all in the magnets Fe and FeSn, at 1.7 and 2.6 times the measured."}, "notes": ["BoltzTraP2 interpolated the bands from 4332 irreducible k-points. The sums over the Fermi surface are at 300 K, without spin–orbit coupling. The plasma frequency is Drude's, unscreened. All electrons are taken to have one mean free path λ, which isn't calculated. Correlations that make electrons heavier are left out."], "structure": {"cell": {"a": 4.096, "c": 12.391}, "sites": [["Mg", "2g", 0, 0, 0.332], ["Ag", "1a", 0, 0, 0], ["Au", "1c", 0.5, 0.5, 0], ["Au", "2e", 0, 0.5, 0.5], ["Au", "2h", 0.5, 0.5, 0.3344], ["Au", "4i", 0, 0.5, 0.1694]], "relaxed_in": "r²SCAN", "starting_structure": "a calculated one from the Alexandria database"}, "values": {"plasma_frequency_eV": 7.53, "rms_fermi_velocity_1e5_m_per_s": 11.5, "resistivity_times_mean_free_path_1e-16_ohm_m2": 10.2, "lowest_plasma_frequency_eV": 7.44, "highest_plasma_frequency_eV": 7.58, "resistivity_times_mean_free_path_along_best_axis_1e-16_ohm_m2": 10.1, "resistivity_times_mean_free_path_along_worst_axis_1e-16_ohm_m2": 10.5}, "ground_state": {"method": "r²SCAN", "program": "dft", "energy_above_hull_meV_per_atom": 8, "magnetic_order": "none"}, "notes_on_the_results": {"notes": ["The plasma frequency is 7.58 eV in the ab plane and 7.44 along c, with a root mean square of 7.53. On their own k-mesh, these sums have 0.28 states per eV and atom at the Fermi level.", "The resistivity times λ is 10.1 × 10⁻¹⁶ Ω m² in the ab plane and 10.5 along c, with a harmonic mean of 10.2."]}, "run_times": {"this_property": ["r²SCAN single point with band energies (12 atoms, 200 k-points, bands at 50 k-points): 25 s on 4 vCPUs (AMD EPYC).", "r²SCAN single point with band energies, 17 runs (12 atoms, 200 k-points): from 11 s (bands at 110 k-points) to 37 s (bands at 722 k-points) on 16 vCPUs (AMD EPYC), summing to 7.7 min.", "BoltzTraP2, band interpolation and Boltzmann transport, 5 runs (12 atoms, 8 bands): from 13 s (624 irreducible k-points) to 24 s (1,598 irreducible k-points) on 4 vCPUs (AMD EPYC), summing to 85 s.", "BoltzTraP2, band interpolation and Boltzmann transport (12 atoms, 8 bands, 4,332 irreducible k-points): 85 s on 32 vCPUs (AMD EPYC).", "Together these used 2.9 vCPU-hours."]}}